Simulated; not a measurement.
{"formula": "K6Tl3Cl14", "space_group": "P3", "property": "effective masses", "method": {"name": "r²SCAN+rVV10 without spin–orbit coupling or phonons, as the bare bands' conductivity masses, averaged over each edge's carriers at 300 K", "program": "The DFT code and BoltzTraP2 26.3.1"}, "notes": ["A carrier's mass is the harmonic mean over directions.", "The distance to the next band is the least at one k-point, among the states within 0.1 eV of the edge.", "The masses are averaged over magnetic domains.", "The moments are held in their order, which a real crystal may have lost at 300 K. Another order, even of nearly the same energy, can halve or double a heavy mass.", "The remaining notes are on the crystal's structure and ground state.", "r²SCAN+rVV10 can choose the wrong magnetic order, or give one to a crystal that really has none."], "caution": "Some of these results are doubtful; see the notes after them.", "structure": {"cell": {"a": 10.669, "c": 6.848}, "sites": [["K", "3d", 0.0291, 0.4969, 0], ["K", "3d", 0.2881, 0.1648, 0.4424], ["Tl", "1a", 0, 0, 0.0187], ["Tl", "1b", "1/3", "2/3", 0.5523], ["Tl", "1c", "2/3", "1/3", 0.6532], ["Cl", "1a", 0, 0, 0.6323], ["Cl", "1b", "1/3", "2/3", 0.1945], ["Cl", "3d", 0.1192, 0.2672, 0.1784], ["Cl", "3d", 0.2013, 0.7769, 0.6992], ["Cl", "3d", 0.4321, 0.2267, 0.866], ["Cl", "3d", 0.5373, 0.0987, 0.4356]], "relaxed_in": "r²SCAN+rVV10", "starting_structure": "a calculated one from the Alexandria database"}, "values": {"electron_mass_mₑ": 18, "electron_masses_by_direction_mₑ": {"in the ab plane": 14, "along c": 46}, "electron_density_of_states_mass_mₑ": 5.7, "effective_density_of_conduction_states_at_300_K_per_cm3": 3.5e+20, "distance_to_the_next_conduction_band_of_its_spin_eV": 0.44, "hole_mass_mₑ": 28, "hole_masses_by_direction_mₑ": {"in the ab plane": 24, "along c": 42}, "hole_density_of_states_mass_mₑ": 9.3, "effective_density_of_valence_states_at_300_K_per_cm3": 7.1e+20, "distance_to_the_next_valence_band_of_its_spin_eV": 1.84}, "ground_state": {"method": "r²SCAN+rVV10", "program": "dft", "energy_above_hull_meV_per_atom": 49, "magnetic_order": "antiferromagnetic", "kind_of_order_is_decided_in_this_method": false}, "notes_on_the_results": {"notes": ["The gap of these bands, 0.52 eV, is well under HSE06's, 1.08, so their edges may be other states than the real ones, or have other shapes.", "The magnetic cell is twice as large as the crystal's primitive cell. That folds the bands, so the next band can be the same one, brought from another wavevector.", "The remaining notes are on the crystal's structure and ground state.", "The magnetic order is undecided, since the lowest states are too close to rank with confidence.", "The gap depends on the order: in r²SCAN+rVV10 and on the same k-points, another state, with a net moment of 1.0 μB per formula unit, has a gap that is 0.17 eV narrower.", "The ground state's band edges weren't searched for again with spin–orbit coupling, so its gap with that may be too wide.", "Where a spin is spread over several atoms, as here, the gap in r²SCAN+rVV10 was typically about half of HSE06's in our tests.", "By the formula's charges, its Tl has a partly filled s shell, so in the real crystal those ions may split into two valences, and have no moments. In our tests the lowest forms of BaBiO₃, SrBiO₃ and BiO₂ had two Bi sites and no moments."], "on_the_method": {"known_error": "We have no test on magnets or on bands as narrow as its electrons' and holes', whose masses depend strongly on the functional, and whose real carriers often hop as small polarons."}}, "run_times": {"this_property": ["r²SCAN+rVV10 single point with band energies, 6 runs (46 atoms, 36 k-points, spin-polarised): from 2.2 min (bands at 26 k-points) to 16 min (bands at 160 k-points) on 16 vCPUs, summing to 52 min.", "BoltzTraP2, band interpolation and Boltzmann transport (46 atoms, 6 bands, 124 irreducible k-points): 3 s on 4 vCPUs (Intel Xeon).", "Together these used 14 vCPU-hours."]}}